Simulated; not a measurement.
{"formula": "CaZrO3", "space_group": "Pnma", "property": "barrier to an ion's migration", "of": {"ion": "Ca", "charge": 2, "mechanism": "vacancy", "path": "the easiest"}, "method": {"name": "r²SCAN in a supercell, on paths from nudged elastic bands in the learned potential PET-MAD", "program": "The DFT code, with UPET 0.3.1 and ASE 3.30 for the paths", "known_error": "For doubly charged ions in crystals without moments we have compared only four barriers with measurements, which plain r²SCAN missed by 0.1 to 0.3 eV, three of them too low; the highest of those barriers is about 2.7 eV."}, "notes": ["The barrier is the least energy, above the lowest form of one isolated vacancy, at which the hops that were found join into an endless path. The energy to make the vacancy, its binding to other defects, and zero-point motion are left out.", "The supercell has 80 atoms and repeats every 11.2 Å, with the crystal's lattice held. The vacancy is made by removing Ca²⁺, against a uniform background charge, so no polaron goes with it.", "The potential's own values and the size corrections come from structures that the learned potential PET-MAD relaxed and DFT didn't. The potential was trained on r²SCAN, and has no notion of charge.", "Each energy has its own size correction, for the strain between the defect and its periodic copies, which the potential finds in a cell of 320 atoms. By a sum over point charges, the charge's interaction with its copies makes the barrier too high by about 0.8 eV divided by the static permittivity, which wasn't calculated.", "Fixed settings of the search for hops, unless a run says otherwise: BFGS relaxes the defect's forms to 0.015 eV/Å or for 150 steps, whichever comes first. A band starts with 5 to 9 images between its ends, and has springs of 1 eV/Å² and the improved tangent. FIRE moves it to 0.3 eV/Å or for 25 steps, and then, with its top image climbing and looser limits for the others, to 0.04 eV/Å or for 80 steps. A band that passes a resting place is split there. A top image that hasn't settled is then moved on its own, by BFGS. A hop is given up if its ends relax to other places, if over 0.12 eV/Å is left on its top image, or if an atom jumps over 2.2 Å between images. In a larger cell BFGS relaxes each form and saddle to 0.01 eV/Å or for 110 steps, with a saddle kept from moving along its band. Any band still running 120 minutes into the search is stopped, and so is any relaxation at 180 minutes.", "Fixed settings of DFT's correction of a hop: it takes up to 10 quasi-Newton steps, which start from the potential's force constants and move no atom over 0.2 Å. They end once the next is predicted to change the energy by under 0.02 eV, or 0.06 after the last that is allowed, and that change is added. A saddle whose first forces reach 0.15 eV/Å (rms) is also tested by a step off it, if any step is left.", "The remaining notes are on the crystal's structure and ground state.", "The gap in r²SCAN is typically 20 to 30% too narrow, by our tests."], "caution": "Some of these results are doubtful; see the notes after them.", "structure": {"cell": {"a": 5.77, "b": 8.013, "c": 5.579}, "sites": [["Ca", "4c", 0.0516, 0.25, 0.4861], ["Zr", "4a", 0, 0, 0], ["O", "4c", 0.4583, 0.25, 0.6079], ["O", "8d", 0.2002, 0.5573, 0.6976]], "relaxed_in": "r²SCAN", "starting_structure": "a measured one from the Crystallography Open Database"}, "values": {"barrier_eV": 2.82, "path_crosses_the_crystal": "along a", "hops_calculated_in_DFT": [{"between": "two Ca sites", "length_Å": 4.12, "direction": "along ⟨101⟩", "saddle_above_the_lowest_form_eV": 2.82}, {"between": "two Ca sites", "length_Å": 4.05, "saddle_above_the_lowest_form_eV": 2.84}, {"between": "two Ca sites", "length_Å": 3.91, "direction": "along ⟨101⟩", "saddle_above_the_lowest_form_eV": 3.0}], "neighbours_of_the_moving_ion": {"at_the_limiting_saddle": "4 O at 2.12 to 2.30 Å and 4 Zr at 2.97 to 3.06 Å", "nearest_other_atom_there": "O at 3.03 Å", "nearest_O_there_had_they_not_moved": "1.62 to 2.48 Å", "nearest_O_when_it_is_on_its_lattice_site": "6 at 2.33 to 2.65 Å"}, "size_correction_in_the_barrier_eV": -0.06, "by_the_learned_potential_alone": {"barrier_eV": 2.76, "energies_along_the_limiting_hop_without_size_correction_eV": [0.01, 0.37, 1.75, 2.82, 2.15, 1.35, 0.88, 0.41, 0.01], "limiting_hop_bows_by_Å": 0.4}}, "ground_state": {"method": "r²SCAN", "program": "dft", "energy_above_hull_meV_per_atom": 0, "magnetic_order": "none"}, "notes_on_the_results": {"notes": ["For the lowest vacancy and the other saddles, DFT's energy is that of a structure which the potential relaxed and DFT didn't, since DFT's forces on it were already small.", "On the potential's vacancy and saddle, r²SCAN found forces of 0.05 eV/Å (rms). Relaxing the saddle in r²SCAN moved atoms by up to 0.06 Å. That took 1 step for the saddle.", "Joining hops into one network in all three directions takes 2.84 eV, by a calculation that rests partly on structures which only the potential relaxed.", "In the supercell the potential has 2.82 eV for the saddle that limits its own easiest path, and on the same structures, with no atom moved, a second potential, PET-OMat, has 2.86 eV.", "The search follows a limited number of forms and hops, and can miss a lower path. Of 6 candidate hops, 3 were followed to a saddle.", "The remaining notes are on the crystal's structure and ground state.", "Learned potentials relaxed some other structures of this formula and put them higher, and DFT didn't calculate them, so one may still be lower."]}, "run_times": {"this_property": ["The learned potential PET-MAD, relaxations and nudged elastic bands for a vacancy's hops (79 atoms, at least 3 paths, minima and saddles relaxed again with 319 atoms): 4.5 min on 16 vCPUs (Intel Xeon).", "The learned potential PET-MAD, finite-difference Hessian to precondition DFT's steps, 4 runs (79 atoms): 49 to 74 s each on 4 vCPUs, summing to 4.1 min.", "r²SCAN single point, 5 runs (79 atoms, 1 k-point, charged cell): 27 to 42 s each on 4 vCPUs (AMD EPYC), summing to 2.9 min.", "Together these used 99 vCPU-minutes."]}}